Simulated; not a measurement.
{"formula": "RhPtP", "space_group": "F-43m", "property": "optical response and colour of a metal", "method": {"name": "r²SCAN", "program": "dft", "known_error": "In our tests on 21 metals, its reflectance near 633 nm missed the measured one by 4 percentage points in the median, but by 19 to 28 in copper, TiN and AuAl₂, and in an earlier test by 38 in VN."}, "notes": ["The spectrum is that of independent particles, without local fields or spin–orbit coupling. The free electrons' damping isn't calculated, but taken as 0.1 eV. The transitions between bands are smeared by 0.1 eV, and their lifetimes, which would smooth peaks and dips, are left out.", "A reflectance is a flat surface's at normal incidence, and the colour is that of its mirror reflection in daylight. They and ε are means over polarisations. The film is free-standing and has that mean ε, and the sunlight is AM1.5G. The sphere is far smaller than the wavelength, and a value for a range is a mean over photon energy. The dip is the lowest clear local minimum from 390 to 750 nm, and its place is only rough.", "The lowest plasmon is taken as the first energy at which ε₁ rises through zero with an ε₂ under 2, or under 5 if that zero is sharp. The strongest peak of energy loss can lie far higher. Over 8 eV ε₁ often grazes zero, so the plasmon can be many eV wide, and another zero could have counted. Its energy hasn't been tested against measurement."], "caution": "The crystal's structure or ground state is in some doubt; see the notes after the results.", "structure": {"cell": {"a": 5.598}, "sites": [["Rh", "4a", 0, 0, 0], ["Pt", "4b", 0.5, 0.5, 0.5], ["P", "4c", 0.25, 0.25, 0.25]], "relaxed_in": "r²SCAN", "starting_structure": "a calculated one from the Alexandria database"}, "values": {"unscreened_plasma_energy_of_free_electrons_eV": 4.9, "lowest_plasmon_eV": 12.96, "interband_onset_eV": null, "reflectance_percent": {"450 nm": 39, "550 nm": 57, "633 nm": 51, "650 nm": 51}, "permittivity_at_633_nm": {"ε1": 2.5, "ε2": 19}, "dip_in_reflectance": {"wavelength_nm": 630, "reflectance_percent": 51}, "interband_ε2": {"0.5 eV": 12, "0.75 eV": 21, "1 eV": 28, "1.25 eV": 26, "1.5 eV": 24, "2 eV": 19, "3 eV": 9.6, "5 eV": 12}, "colour_CIELAB": {"L*": 78, "a*": -7, "b*": 14, "C*": 16}, "sunlight_absorbed_by_an_opaque_piece_percent": 46, "daylight_through_a_10_nm_film_percent": 25, "absorption_of_a_small_sphere_in_water_um2_per_um3": {"400 to 700 nm": 17, "700 to 1350 nm": 5.5}, "mean_interband_ε2_from_800_to_2500_nm": 23}, "ground_state": {"method": "r²SCAN", "program": "dft", "energy_above_hull_meV_per_atom": 72, "magnetic_order": "none"}, "notes_on_the_results": {"notes": ["The mean ε₁ first rises through zero at 0.83 eV, but with an ε₂ of 29 that is too damped to count as a plasmon. The lowest zero that is sharp, or has little loss, is the plasmon at 12.96 eV.", "Up to 8 eV, the mean ε₂ of the transitions between bands has local peaks of 28 at 1.0 eV, 15 at 3.9 eV and 13 at 5.2 eV. It is already over 1 at 0.3 eV, the lowest energy that is looked at, so no onset is given. A clear window, in which it stays under 1 just above the plasmon, is looked for only where the plasmon lies under 5 eV.", "Between 0.5 and 5 eV, a small sphere of it in water absorbs with its most prominent peak at 4.48 eV, where its cross-section for each volume is 38 μm² per μm³ and ε is 1.9 + 9.6i. The sphere's plasmon needs ε₁ near −3.5 and a small ε₂.", "The remaining notes are on the crystal's structure and ground state.", "Spin–orbit coupling takes the ground state's density of states at the Fermi level from 0.70 to 0.50 per eV per atom. So large a change may come from a sharp peak, and is then unreliable."]}, "run_times": {"this_property": ["r²SCAN single point with independent-particle optics (3 atoms, 11×11×11 k-mesh, 47 bands, k·p interpolation between the k-points): 23 s on 4 vCPUs (AMD EPYC)."]}}